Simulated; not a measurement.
{"formula": "Mg(VO)2(PO4)2", "space_group": "P2_1/c", "property": "band gap and magnetic moments under pressure", "method": {"name": "r²SCAN+U (U = 1 eV on V), from cells of slightly less and more volume with the shape and atoms relaxed, at 0 K", "program": "dft", "known_error": "In our tests of r²SCAN on nine mostly stiff crystals without moments, the gap's dE/d ln V was on average 1.0 eV from the measured one and its dE/dP 7 meV per GPa, though a soft crystal's error per GPa can be many times that, and those tests say nothing of a magnet's slopes."}, "notes": ["The remaining notes are on the crystal's structure and ground state.", "r²SCAN+U can choose the wrong magnetic order, or give one to a crystal that really has none.", "A U can give moments to a compound with one d electron that really has none, as it does the metal SrVO₃, and VO₂, whose ions really pair."], "structure": {"cell": {"a": 6.326, "b": 7.325, "c": 7.367, "beta": 90.28}, "sites": [["Mg", "2a", 0, 0, 0], ["V", "4e", 0.2588, 0.2197, 0.6702], ["P", "4e", 0.2503, 0.6211, 0.8741], ["O", "4e", 0.0582, 0.7489, 0.382], ["O", "4e", 0.2208, 0.0051, 0.2073], ["O", "4e", 0.2318, 0.1621, 0.8857], ["O", "4e", 0.2621, 0.508, 0.0471], ["O", "4e", 0.4438, 0.744, 0.8542]], "relaxed_in": "r²SCAN+U (U = 1 eV on V)", "starting_structure": "a guess, made by putting other elements into another crystal's structure, and relaxing or resizing it with learned potentials"}, "values": {"gap_slope_with_pressure_meV_per_GPa": -21.2, "gap_slope_with_log_volume_eV": 2.1, "least_direct_gap_slope_with_log_volume_eV": 2.07, "log_moment_slope_with_log_volume": 0.23, "hydrostatic_bulk_modulus_GPa": 99.1}, "ground_state": {"method": "r²SCAN+U", "program": "dft", "energy_above_hull_meV_per_atom": 0, "band_gap_eV": 1.82, "magnetic_order": "antiferromagnetic"}, "notes_on_the_results": {"notes": ["With 2% less and more volume (steps of 0.02 in ln V), and the shape and atoms relaxed, in the same magnetic order, the pressure changes by +2.12 and −1.85 GPa, which is a bulk modulus of 99.1 GPa. Each 1% of volume changes a by 0.14%, b by 0.29% and c by 0.56%, and the angles too.", "The r²SCAN+U gap changes by −44 meV when squeezed and by +40 meV when stretched, so dE/d ln V is 2.10 eV and dE/dP is −21.2 meV per GPa.", "The least direct gap changes by −43 meV when squeezed and by +40 meV when stretched, so its dE/d ln V is 2.07 eV and its dE/dP is −20.9 meV per GPa.", "The integral of the spin density's size, which is 0.17 μB per atom, changes by −0.49% when squeezed and by +0.44% when stretched, so d ln m/d ln V is 0.23."]}, "run_times": {"this_property": ["r²SCAN+U relaxation in a fixed cell, 9 runs (30 atoms, 108 k-points, spin-polarised): from 71 s (2 steps) to 2.4 min (6 steps) on 16 vCPUs (AMD EPYC), summing to 16 min.", "r²SCAN+U single point with band energies, 3 runs (30 atoms, 108 k-points, spin-polarised): from 63 s (bands at 59 k-points) to 67 s (bands at 60 k-points) on 16 vCPUs (AMD EPYC), summing to 3.2 min.", "Together these used 5.1 vCPU-hours."]}}